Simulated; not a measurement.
{"material": "amorphous Si₁O₁.₄₅N₀.₃₆ on monolayer WS₂", "family": "amorphous insulators on monolayer channels", "design": {"channel": "WS2", "host": "Si", "guest": null, "share": 0.1, "nitrogen": 0.2}, "what": "one periodic stack of amorphous Si₁O₁.₄₅N₀.₃₆ and monolayer WS₂, with two interfaces", "formula": "W12H8N18O71S24Si47", "method": "A stack is periodic, with one perfect trigonal prismatic sheet of 12 formula units between the two faces of a film of the insulator. The film was melted and quenched alone by the learned potential PET-MAD, with every mass set to 25 u, and four hydrogens on each face, which extra anions balance (two H₂O in an oxide). Restraints kept it within 21 Å, the anions apart, and each hydrogen on an anion near its face. That potential, with D3's dispersion, laid the sheet on the film and set the stack's height. Then r²SCAN+rVV10 relaxed its atoms for up to about eight steps at Γ, and r²SCAN at one other k-point lined up the sheet and the film's middle by the potentials at their atoms. The insulator's edges are medians over 6 cells of the glass alone, which PET-MAD quenched and r²SCAN relaxed. They are from PBE0 with 1/ε∞ of exact exchange, in one snapshot of PET-MAD's zero-point and 300 K vibrations. The sheet is cut from the 2H crystal, as r²SCAN+rVV10 relaxes that. Its edges are the free sheet's in HSE06, each moved as spin–orbit coupling moves r²SCAN's. The code is our DFT code, but for the crystal, the spin–orbit shifts and the glass's ε∞, which are VASP's.", "check_against_measurements": {"summary": "This method failed its check, against 20 barriers for holes by photoemission on MoS₂ and WS₂ of one or more layers. A change of insulator was 1.31 eV off (root mean square), where 0.5 was allowed and predicting no change gives 1.28. The values were 1.0 eV off, and the worst, one each of TiO₂ and ZnO, 2.5 eV. Three changes of channel on silica were 0.95 eV off, against 0.57. Six conduction edges by internal photoemission were from 0.4 eV too low to 1.4 eV too high. These figures are from before hydrogen was tethered to the anions in the melt. The channel's gap, which the barrier for electrons subtracts, is unchecked, as are the density, the permittivity and the bonds.", "properties": {}}, "caveats": ["The barriers rest on the dipoles of the film's faces, which the potential and the assumed amount of hydrogen set, and the standard errors leave that out. The potential feels no long-range field, and nothing keeps a film unpolarised. So a stack's barriers are for the film's middle, between faces whose own can differ by 2 eV. An insulator that is grown on a sheet may meet it quite differently, and its screening of the sheet's gap isn't included.", "A stack has a gap if r²SCAN gives it over 0.3 eV at its one k-point. The others are averaged in, and the mean is unsound if they are the majority.", "By our own rule, a cell is partly crystallised if its cations' strongest Bragg peak is over half a perfect crystal's. Glassy ones have 0.15 to 0.4 of it, and some lie between.", "The hybrid's gaps of these glasses can miss those of real films by about 2 eV either way. Silica's is 9.9 eV against a measured 8.9 (Afanas'ev and Stesmans, 2000).", "The quick quench leaves defects in some films, such as molecules of water, or silicon with under four anions."], "against_photoemission": "This very pair wasn't compared. In the check's SiO₂ on monolayer WS₂, the barrier for holes is 0.97 eV above one group's measured value. In the check's SiO₂ on multilayer WS₂, the insulator's conduction edge over the channel's valence edge is 0.59 eV above one group's measured value, and the barrier for holes is 0.85 eV above one group's measured value. Nitrogen moves the valence edge, and this design may miss by another amount.", "this_stack": {"electron_barrier_ev": 2.755, "hole_barrier_ev": 2.549, "r2scan_gap_at_one_k_point_ev": 1.909}, "mean_of_all_stacks": {"electron_barrier_ev": 2.505, "hole_barrier_ev": 2.801, "percent_with_a_gap": 81.25}, "partly_crystallised": false, "strongest_bragg_peak_of_the_cations": 0.317, "closest_pair_across_without_hydrogen": {"atoms": "S–O", "angstrom": 2.94}, "hydrogens_on_no_anion": 0, "oxygens_with_two_or_more_hydrogens": 0, "silicons_with_under_four_anions": 3, "quench_ps": 13.8, "structure_from_learned_potential": {"lattice_angstrom": [[10.97, 0.0, 0.0], [-5.485, 9.5, 0.0], [0.0, 0.0, 28.089]], "sites_fractional": [["W", 0.1766, 0.657, 0.0524], ["S", 0.844, 0.3253, 0.996], ["S", 0.8422, 0.3238, 0.1071], ["W", 0.3429, 0.99, 0.0515], ["S", 0.0098, 0.657, 0.9967], ["S", 0.0091, 0.6574, 0.1076], ["W", 0.1761, 0.1566, 0.0515], ["S", 0.8429, 0.8236, 0.9958], ["S", 0.8433, 0.8247, 0.1069], ["W", 0.3435, 0.4898, 0.0526], ["S", 0.0101, 0.1582, 0.996], ["S", 0.0089, 0.1575, 0.1066], ["W", 0.5093, 0.8235, 0.0517], ["S", 0.1779, 0.4897, 0.9978], ["S", 0.1759, 0.4901, 0.1082], ["W", 0.5093, 0.3233, 0.0516], ["S", 0.1762, 0.9902, 0.9958], ["S", 0.1766, 0.9908, 0.1071], ["W", 0.6762, 0.6572, 0.0516], ["S", 0.3429, 0.324, 0.9962], ["S", 0.3424, 0.3216, 0.1073], ["W", 0.8428, 0.9905, 0.0512], ["S", 0.5087, 0.6562, 0.9963], ["S", 0.5108, 0.6581, 0.1072], ["W", 0.6756, 0.1573, 0.0513], ["S", 0.342, 0.8221, 0.9962], ["S", 0.3433, 0.8244, 0.1076], ["W", 0.8425, 0.4909, 0.0519], ["S", 0.509, 0.1572, 0.9957], ["S", 0.5093, 0.1571, 0.1071], ["W", 0.0099, 0.824, 0.0517], ["S", 0.6761, 0.4904, 0.9961], ["S", 0.6755, 0.4902, 0.1073], ["W", 0.0097, 0.3241, 0.0519], ["S", 0.6758, 0.9901, 0.9957], ["S", 0.6766, 0.9912, 0.1068], ["O", 0.7691, 0.2805, 0.2873], ["N", 0.1043, 0.3568, 0.5123], ["Si", 0.6145, 0.2377, 0.3109], ["O", 0.5692, 0.225, 0.807], ["Si", 0.3167, 0.5161, 0.3968], ["O", 0.3798, 0.4706, 0.6992], ["O", 0.4364, 0.6103, 0.7808], ["O", 0.0595, 0.755, 0.5386], ["O", 0.2107, 0.1964, 0.4741], ["Si", 0.0101, 0.8317, 0.7925], ["O", 0.9049, 0.168, 0.245], ["O", 0.6471, 0.3094, 0.7159], ["O", 0.8281, 0.3905, 0.5351], ["Si", 0.4258, 0.9071, 0.2988], ["Si", 0.1083, 0.0485, 0.5023], ["O", 0.6566, 0.912, 0.3938], ["Si", 0.9907, 0.216, 0.5381], ["N", 0.8767, 0.0939, 0.8633], ["O", 0.5247, 0.2958, 0.2829], ["Si", 0.2061, 0.3264, 0.3179], ["Si", 0.0693, 0.6038, 0.4016], ["Si", 0.8887, 0.3756, 0.5876], ["O", 0.8343, 0.5972, 0.5886], ["O", 0.8054, 0.0979, 0.3335], ["O", 0.1298, 0.4405, 0.7215], ["O", 0.7682, 0.8296, 0.4588], ["N", 0.0475, 0.331, 0.3171], ["Si", 0.7278, 0.7203, 0.5016], ["Si", 0.0037, 0.6629, 0.5873], ["Si", 0.196, 0.5511, 0.8627], ["Si", 0.2575, 0.9891, 0.7382], ["N", 0.0318, 0.9025, 0.4647], ["O", 0.9785, 0.0673, 0.5266], ["N", 0.1932, 0.8991, 0.79], ["Si", 0.4958, 0.545, 0.7424], ["O", 0.9155, 0.4642, 0.3932], ["Si", 0.8126, 0.9315, 0.8381], ["Si", 0.8762, 0.5875, 0.7692], ["N", 0.677, 0.7847, 0.3099], ["O", 0.0893, 0.7348, 0.3685], ["O", 0.2111, 0.4465, 0.6293], ["O", 0.9484, 0.9217, 0.8206], ["O", 0.511, 0.0691, 0.3148], ["Si", 0.8003, 0.7764, 0.7043], ["O", 0.3682, 0.6247, 0.8659], ["N", 0.2892, 0.5004, 0.291], ["Si", 0.9079, 0.9073, 0.4263], ["O", 0.0501, 0.0608, 0.2035], ["Si", 0.9938, 0.7327, 0.4856], ["O", 0.7459, 0.4726, 0.8006], ["N", 0.0528, 0.5366, 0.5863], ["O", 0.11, 0.0493, 0.6318], ["O", 0.0777, 0.5926, 0.2928], ["O", 0.2715, 0.3653, 0.3711], ["O", 0.1067, 0.3801, 0.8555], ["Si", 0.4795, 0.3725, 0.5726], ["O", 0.1318, 0.0215, 0.7246], ["O", 0.2869, 0.7226, 0.6346], ["Si", 0.2381, 0.8366, 0.6466], ["O", 0.9545, 0.7563, 0.2967], ["O", 0.6822, 0.3464, 0.8887], ["Si", 0.9195, 0.0287, 0.2386], ["O", 0.4798, 0.633, 0.3843], ["Si", 0.222, 0.4094, 0.6832], ["Si", 0.3716, 0.2443, 0.2564], ["N", 0.6512, 0.8151, 0.8349], ["O", 0.5071, 0.4119, 0.7617], ["O", 0.8498, 0.2471, 0.7159], ["O", 0.6998, 0.3584, 0.454], ["Si", 0.478, 0.7284, 0.8233], ["O", 0.3158, 0.479, 0.452], ["Si", 0.7146, 0.3376, 0.8331], ["N", 0.8086, 0.3653, 0.6369], ["N", 0.3769, 0.2499, 0.6081], ["O", 0.3112, 0.9779, 0.6153], ["O", 0.3926, 0.1407, 0.7394], ["O", 0.3687, 0.409, 0.5326], ["Si", 0.7628, 0.3303, 0.4068], ["Si", 0.2608, 0.8076, 0.8214], ["Si", 0.8814, 0.2257, 0.2955], ["N", 0.3746, 0.3656, 0.2201], ["Si", 0.7352, 0.6656, 0.5978], ["Si", 0.4598, 0.5805, 0.5483], ["O", 0.4399, 0.8077, 0.3386], ["O", 0.8836, 0.8299, 0.3749], ["Si", 0.7335, 0.4376, 0.5048], ["Si", 0.5669, 0.7828, 0.3572], ["N", 0.7627, 0.8949, 0.2187], ["O", 0.3326, 0.0954, 0.2315], ["Si", 0.2194, 0.582, 0.6008], ["O", 0.0709, 0.7611, 0.634], ["O", 0.2551, 0.8464, 0.8779], ["O", 0.8466, 0.3086, 0.829], ["N", 0.8979, 0.7437, 0.7442], ["Si", 0.8612, 0.8302, 0.3175], ["O", 0.2436, 0.2138, 0.2964], ["O", 0.9052, 0.505, 0.7272], ["Si", 0.0506, 0.0525, 0.6832], ["O", 0.8981, 0.2276, 0.5791], ["Si", 0.256, 0.086, 0.5999], ["N", 0.5575, 0.5499, 0.5902], ["Si", 0.7924, 0.0689, 0.3901], ["O", 0.0002, 0.2168, 0.7824], ["Si", 0.1505, 0.5126, 0.3182], ["Si", 0.094, 0.7435, 0.311], ["O", 0.5835, 0.3706, 0.5321], ["Si", 0.5339, 0.2784, 0.7565], ["N", 0.8087, 0.6196, 0.4904], ["O", 0.1722, 0.6351, 0.8188], ["Si", 0.3837, 0.5039, 0.2434], ["Si", 0.616, 0.8113, 0.2538], ["O", 0.4203, 0.8393, 0.8083], ["O", 0.346, 0.6259, 0.5615], ["N", 0.5093, 0.6586, 0.2234], ["Si", 0.2403, 0.3527, 0.4897], ["O", 0.7763, 0.7841, 0.5558], ["O", 0.1262, 0.5748, 0.9102], ["O", 0.6385, 0.6812, 0.7228], ["N", 0.1931, 0.5629, 0.3788], ["O", 0.2562, 0.8558, 0.293], ["O", 0.5185, 0.888, 0.2564], ["O", 0.5577, 0.6561, 0.5029], ["O", 0.9685, 0.6802, 0.8163], ["O", 0.7786, 0.1919, 0.4162], ["O", 0.7843, 0.7341, 0.6491], ["O", 0.1962, 0.0377, 0.5457], ["O", 0.9462, 0.9806, 0.2906], ["O", 0.0887, 0.224, 0.6922], ["O", 0.8854, 0.9526, 0.6976], ["Si", 0.0009, 0.2807, 0.7312], ["O", 0.9258, 0.0611, 0.4136], ["Si", 0.8022, 0.3604, 0.694], ["O", 0.0681, 0.6603, 0.4549], ["O", 0.6528, 0.3022, 0.3642], ["O", 0.2699, 0.8823, 0.7017], ["Si", 0.9595, 0.2549, 0.8344], ["H", 0.1193, 0.1585, 0.198], ["H", 0.2375, 0.0408, 0.2199], ["H", 0.743, 0.8984, 0.1836], ["H", 0.5582, 0.6406, 0.1958], ["H", 0.8063, 0.0898, 0.8878], ["H", 0.3104, 0.943, 0.8876], ["H", 0.1553, 0.6735, 0.9141], ["H", 0.759, 0.3847, 0.911]]}, "structure_after_r2scan": {"lattice_angstrom": [[10.97, 0.0, 0.0], [-5.485, 9.5, 0.0], [0.0, 0.0, 28.089]], "sites_fractional": [["W", 0.2492, 0.704, 0.0506], ["S", 0.9143, 0.3702, 0.9944], ["S", 0.9155, 0.3708, 0.1061], ["W", 0.4152, 0.037, 0.0506], ["S", 0.0822, 0.7051, 0.9953], ["S", 0.0819, 0.7042, 0.1063], ["W", 0.2494, 0.2047, 0.0499], ["S", 0.916, 0.8712, 0.994], ["S", 0.9147, 0.8706, 0.1058], ["W", 0.4158, 0.5368, 0.0504], ["S", 0.0824, 0.2048, 0.994], ["S", 0.0826, 0.2053, 0.1054], ["W", 0.5817, 0.8707, 0.0501], ["S", 0.2508, 0.5379, 0.9949], ["S", 0.2489, 0.5368, 0.1065], ["W", 0.5818, 0.3704, 0.05], ["S", 0.249, 0.0372, 0.9944], ["S", 0.2486, 0.0381, 0.1062], ["W", 0.7493, 0.7043, 0.0497], ["S", 0.4158, 0.371, 0.994], ["S", 0.4158, 0.37, 0.106], ["W", 0.9156, 0.0375, 0.0499], ["S", 0.5817, 0.7039, 0.9942], ["S", 0.5833, 0.7043, 0.1056], ["W", 0.7483, 0.2042, 0.0504], ["S", 0.4149, 0.8704, 0.9944], ["S", 0.4157, 0.8706, 0.1065], ["W", 0.9152, 0.5372, 0.0504], ["S", 0.5812, 0.2029, 0.9945], ["S", 0.5818, 0.2043, 0.1063], ["W", 0.082, 0.8714, 0.0505], ["S", 0.749, 0.5372, 0.9942], ["S", 0.7483, 0.5375, 0.106], ["W", 0.0823, 0.3715, 0.05], ["S", 0.7483, 0.0376, 0.9943], ["S", 0.7491, 0.0376, 0.1059], ["O", 0.7493, 0.2689, 0.2872], ["N", 0.0859, 0.3458, 0.5136], ["Si", 0.5952, 0.2265, 0.3112], ["O", 0.556, 0.2165, 0.81], ["Si", 0.2977, 0.5052, 0.3975], ["O", 0.3655, 0.461, 0.6997], ["O", 0.4186, 0.5975, 0.7815], ["O", 0.0397, 0.743, 0.5394], ["O", 0.1905, 0.1847, 0.4742], ["Si", 0.9937, 0.8173, 0.7925], ["O", 0.8852, 0.1558, 0.2457], ["O", 0.6305, 0.2942, 0.7176], ["O", 0.8109, 0.3823, 0.5349], ["Si", 0.4068, 0.896, 0.2994], ["Si", 0.0893, 0.0377, 0.503], ["O", 0.6376, 0.9012, 0.3946], ["Si", 0.9711, 0.2046, 0.5388], ["N", 0.8569, 0.0799, 0.8623], ["O", 0.5054, 0.2852, 0.2835], ["Si", 0.1863, 0.3156, 0.3181], ["Si", 0.0502, 0.5933, 0.4022], ["Si", 0.8672, 0.3635, 0.5878], ["O", 0.815, 0.5871, 0.59], ["O", 0.7854, 0.0867, 0.3342], ["O", 0.1144, 0.4277, 0.7225], ["O", 0.7495, 0.8198, 0.4596], ["N", 0.0278, 0.32, 0.3176], ["Si", 0.7075, 0.7095, 0.5022], ["Si", 0.9841, 0.6519, 0.5884], ["Si", 0.1783, 0.5328, 0.8623], ["Si", 0.2425, 0.9781, 0.7395], ["N", 0.0127, 0.8915, 0.4655], ["O", 0.9594, 0.0558, 0.5276], ["N", 0.1762, 0.8842, 0.7905], ["Si", 0.4799, 0.5328, 0.7436], ["O", 0.8968, 0.4538, 0.3929], ["Si", 0.7945, 0.9165, 0.838], ["Si", 0.8624, 0.5755, 0.7673], ["N", 0.6577, 0.7742, 0.3105], ["O", 0.0708, 0.7246, 0.3691], ["O", 0.1931, 0.4351, 0.6302], ["O", 0.9302, 0.9051, 0.821], ["O", 0.4917, 0.058, 0.3152], ["Si", 0.7847, 0.7654, 0.7048], ["O", 0.3501, 0.6096, 0.8668], ["N", 0.2681, 0.4887, 0.2909], ["Si", 0.889, 0.8968, 0.427], ["O", 0.0294, 0.0499, 0.2032], ["Si", 0.9737, 0.7214, 0.4865], ["O", 0.73, 0.4601, 0.7978], ["N", 0.0316, 0.5241, 0.5882], ["O", 0.0939, 0.0346, 0.6329], ["O", 0.0574, 0.5816, 0.2935], ["O", 0.253, 0.3555, 0.371], ["O", 0.0932, 0.3624, 0.8534], ["Si", 0.4602, 0.3612, 0.5729], ["O", 0.1183, 0.0132, 0.7263], ["O", 0.2675, 0.7103, 0.6354], ["Si", 0.2203, 0.8257, 0.6469], ["O", 0.9355, 0.7456, 0.2973], ["O", 0.6881, 0.3548, 0.8885], ["Si", 0.9005, 0.017, 0.2392], ["O", 0.4607, 0.6221, 0.3851], ["Si", 0.2075, 0.3987, 0.6837], ["Si", 0.3523, 0.2332, 0.257], ["N", 0.6329, 0.7992, 0.8365], ["O", 0.4886, 0.3982, 0.7628], ["O", 0.8349, 0.2348, 0.7136], ["O", 0.682, 0.3489, 0.4541], ["Si", 0.46, 0.714, 0.8244], ["O", 0.2965, 0.4669, 0.4525], ["Si", 0.7059, 0.3319, 0.8327], ["N", 0.7802, 0.3491, 0.636], ["N", 0.3592, 0.2384, 0.6087], ["O", 0.2939, 0.9648, 0.6146], ["O", 0.3787, 0.1277, 0.7429], ["O", 0.3495, 0.3976, 0.5331], ["Si", 0.7448, 0.32, 0.4071], ["Si", 0.2414, 0.7906, 0.8219], ["Si", 0.8618, 0.2143, 0.2961], ["N", 0.3572, 0.3555, 0.2207], ["Si", 0.7151, 0.6548, 0.5983], ["Si", 0.4397, 0.5693, 0.5488], ["O", 0.421, 0.7972, 0.3394], ["O", 0.8641, 0.8195, 0.3755], ["Si", 0.7146, 0.4276, 0.5049], ["Si", 0.5478, 0.7721, 0.3579], ["N", 0.7444, 0.8816, 0.2197], ["O", 0.3129, 0.0837, 0.2325], ["Si", 0.1992, 0.5697, 0.6016], ["O", 0.0526, 0.7508, 0.635], ["O", 0.2311, 0.8252, 0.8785], ["O", 0.8356, 0.2999, 0.8268], ["N", 0.8857, 0.7324, 0.7432], ["Si", 0.8418, 0.8192, 0.3182], ["O", 0.2232, 0.2026, 0.2965], ["O", 0.8895, 0.4917, 0.7253], ["Si", 0.0359, 0.0403, 0.6842], ["O", 0.8769, 0.2158, 0.5792], ["Si", 0.2393, 0.0741, 0.6002], ["N", 0.5375, 0.5387, 0.5904], ["Si", 0.7735, 0.0582, 0.3908], ["O", 0.9796, 0.1983, 0.781], ["Si", 0.1303, 0.5018, 0.3188], ["Si", 0.075, 0.7331, 0.3117], ["O", 0.5649, 0.36, 0.5324], ["Si", 0.5199, 0.2673, 0.7588], ["N", 0.7887, 0.6092, 0.4909], ["O", 0.1545, 0.6177, 0.8188], ["Si", 0.3652, 0.4932, 0.2441], ["Si", 0.5968, 0.7999, 0.2544], ["O", 0.402, 0.8244, 0.8096], ["O", 0.3252, 0.6138, 0.5619], ["N", 0.4896, 0.6479, 0.2234], ["Si", 0.2207, 0.3409, 0.4903], ["O", 0.7561, 0.7733, 0.5564], ["O", 0.1017, 0.5484, 0.9096], ["O", 0.6251, 0.6684, 0.7253], ["N", 0.1738, 0.552, 0.3794], ["O", 0.2373, 0.8444, 0.2935], ["O", 0.4992, 0.8764, 0.257], ["O", 0.5375, 0.6458, 0.5035], ["O", 0.9522, 0.6644, 0.8154], ["O", 0.7605, 0.1818, 0.4169], ["O", 0.7619, 0.7238, 0.6497], ["O", 0.1779, 0.0273, 0.5461], ["O", 0.9278, 0.9703, 0.2914], ["O", 0.074, 0.2122, 0.692], ["O", 0.8706, 0.9416, 0.6987], ["Si", 0.9845, 0.2675, 0.7305], ["O", 0.9072, 0.0509, 0.4143], ["Si", 0.7827, 0.3458, 0.6931], ["O", 0.0473, 0.6485, 0.4556], ["O", 0.6343, 0.2906, 0.3645], ["O", 0.2541, 0.8737, 0.7017], ["Si", 0.9433, 0.2398, 0.8331], ["H", 0.0967, 0.1477, 0.1972], ["H", 0.2178, 0.0301, 0.2207], ["H", 0.7253, 0.8823, 0.1844], ["H", 0.542, 0.6292, 0.1972], ["H", 0.7884, 0.0768, 0.8873], ["H", 0.2725, 0.922, 0.8879], ["H", 0.1272, 0.6459, 0.9143], ["H", 0.7732, 0.407, 0.9067]]}, "definitions": "The barrier for holes is the channel's valence edge less the insulator's, and that for electrons is the insulator's conduction edge less the channel's. By our own rule, the glass's valence edge passes over one filled level for every 20 anions, which in oxides usually puts it 0.2 to 0.7 eV under the highest, and with nitrogen can put it further. Its conduction edge passes over up to as many empty levels that are spread over fewer than ten atoms.", "run_times": ["r²SCAN and HSE06 on the channel in our DFT code, 2 runs (3 to 12 atoms): 22 to 28 s each on 16 vCPUs (AMD EPYC, Intel Xeon).", "melt, quench and vibrations of the glass with PET-MAD, 6 runs (121 atoms): 1,526 to 1,768 s each on 4 vCPUs (Intel Xeon).", "r²SCAN relaxation of the glass in our DFT code, 6 runs (121 atoms): 119 to 493 s each on 16 vCPUs (AMD EPYC, Intel Xeon).", "levels of the glass in our DFT code, once with HSE06 and twice with dielectric-dependent PBE0, 6 runs (121 atoms): 172 to 542 s each on 16 vCPUs (AMD EPYC, Intel Xeon).", "melt and quench of the film with PET-MAD, 16 runs (144 atoms): 1,155 to 2,619 s each on 4 vCPUs (AMD EPYC, Intel Xeon).", "relaxation of the sheet on the film with PET-MAD and D3, 16 runs (180 atoms): 574 to 1,350 s each on 4 vCPUs (AMD EPYC).", "r²SCAN+rVV10 relaxation of the stack in our DFT code, 16 runs (180 atoms): 76 to 167 s each on 16 vCPUs (AMD EPYC)."]}